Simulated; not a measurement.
{"material": "amorphous Sb₅₁Te₄₉", "family": "selector and phase-change alloys", "design": {"base": "Sb", "second": "Te", "second_percent": 49, "third": null, "third_percent": 0, "fourth": null, "fourth_percent": 0}, "nominal_atomic_percent": {"Sb": 51.0, "Te": 49.0}, "method": "One cell of this glass, which learned potentials quenched from the melt and DFT then relaxed. One cell's values scatter about the glass's. The melts were cooled under a load, which was chosen to bring six trial glasses near their measured densities. So fast a quench leaves more disorder than a real glass has, and the composition may really crystallise or unmix. The cells were relaxed in r²SCAN+rVV10 at one k-point, without spin, first by VASP and then more tightly by our DFT code, which moved this cell's atoms by up to 0.90 Å. The density, the neighbours, the spectrum and HSE06's levels are our DFT code's, of the cells as it left them. The moduli, the formation energy and any dielectric constant are VASP's, of the cells as VASP had left them. A cell counts as relaxed if no force is over 0.15 eV/Å. A learned potential proposes how the ions follow a strain or a field, and directions in which it slides are pinned. That can leave one cell's modulus a fifth too high. The moduli are Voigt's averages, an upper bound. Neighbours are counted within 0.4 Å of the sum of their covalent radii but not across four-membered rings, and their means are over the atoms. The mean bond length averages each kind of bond's median. The formation energy is from the elements' crystals and molecules, whose runs had their own cutoff and k-meshes, with no correction. The electrons' responses are plain r²SCAN's. The spectrum is our DFT code's, of independent electrons on a 2×2×2 mesh, with the empty bands raised by HSE06's shift. Tauc's line is fitted where α is 100,000 to 400,000 per cm. The index is at 1550 nm, from that spectrum alone. The index leaves out the defects' absorption, below the Tauc gap or under 0.25 eV in r²SCAN. A nearly gapless cell's index can be a fifth from the others'. In plain r²SCAN this cell's gap is 0.58 eV at Γ, but 0.45 eV on the spectrum's mesh, so a gap at Γ overstates its band gap.", "check_against_measurements": {"summary": "Against measurements on chalcogenide films and glasses, this method's mean error, and its root-mean-square error in a change, were: density 3% low and 4% (32 cases, and 1 with no value); Young's modulus 14% low and 20% (32 cases); index 7% high and 11% (18 cases); dielectric constant κ 4% high and 24% (8 cases, and 2 with no value); Tauc gap 22% low and 29% (27 cases). Over amorphous materials of all sorts, they were 1% high and 2% for 50 bond lengths, and 1% high and 13% for 53 coordination numbers. Between like materials the Tauc gap did no better than predicting no change. There were too few cases to judge dielectric constant κ. No formation energy or thermal conductivity was compared. The check didn't have our DFT code's relaxation, spectra and levels, so the errors with those are untested.", "properties": {"density": {"bar": "met", "least_change_taken_as_resolved": "10%"}, "Young's modulus": {"bar": "missed, with an error in a change of 20%, against a bar of 13% and 44% for predicting no change", "least_change_taken_as_resolved": "22%"}, "refractive index": {"bar": "missed, with an error in a change of 11%, against a bar of 3.5% and 22% for predicting no change", "least_change_taken_as_resolved": "13%"}, "mean bond length": {"bar": "missed, with an error in a change of 2.7% among films, against a bar of 2% and 22% for predicting no change", "least_change_taken_as_resolved": "4%"}, "mean coordination number": {"bar": "missed, with an error in a change of 13% (15% among films), against a bar of 10% and 69% for predicting no change", "least_change_taken_as_resolved": "17%"}}, "failed": {"Tauc gap, between like materials": "an error in a change of 29%, against a bar of 9% and 24% for predicting no change"}}, "atoms_in_the_cell": {"Sb": 50, "Te": 48}, "density_g_per_cm3": 5.912, "mean_coordination": 2.653, "mean_bond_length_angstrom": 2.884, "formation_energy_ev_per_atom": 0.031, "refractive_index": 5.193, "tauc_gap_ev": 0.637, "hse06_gap_between_levels_at_gamma_ev": 0.795, "failures": ["It gave no elastic constants. They came out unstable, which this method's noise can cause."], "structure_from_the_learned_potential": {"cubic_cell_side_angstrom": 14.846, "positions_angstrom": {"Sb": [[9.334, 13.683, 8.852], [4.629, 5.145, 0.164], [10.646, 10.83, 11.132], [14.128, 0.19, 8.036], [10.464, 1.366, 11.436], [6.61, 12.479, 0.589], [2.013, 2.603, 9.451], [11.847, 5.929, 6.494], [8.272, 12.401, 11.87], [14.051, 11.373, 8.549], [11.192, 5.71, 10.358], [11.931, 5.248, 2.194], [10.719, 13.055, 0.671], [5.666, 4.494, 2.882], [13.339, 0.854, 11.72], [5.458, 4.391, 11.006], [0.647, 11.049, 11.062], [3.806, 9.516, 5.833], [8.44, 0.653, 2.786], [1.706, 5.725, 6.239], [6.12, 7.522, 14.056], [0.239, 12.8, 2.347], [5.443, 3.605, 6.693], [0.549, 2.507, 6.861], [4.371, 11.067, 1.945], [4.362, 13.753, 9.483], [2.737, 1.628, 12.943], [11.766, 0.754, 2.204], [10.988, 8.488, 14.345], [4.465, 6.806, 4.059], [9.038, 9.06, 2.59], [5.588, 0.9, 13.127], [2.131, 13.618, 13.306], [1.297, 13.643, 6.346], [0.212, 4.45, 10.784], [2.962, 7.735, 9.759], [1.601, 7.843, 13.643], [12.265, 9.618, 5.181], [4.598, 14.828, 4.187], [14.479, 8.718, 1.99], [3.474, 4.853, 8.374], [6.644, 6.154, 5.871], [10.949, 2.991, 0.591], [9.997, 1.234, 7.242], [14.304, 1.18, 0.891], [13.029, 2.065, 4.609], [9.753, 9.635, 8.643], [14.243, 4.906, 7.871], [1.026, 4.642, 0.357], [3.495, 10.497, 10.499]], "Te": [[0.319, 8.083, 10.98], [2.785, 2.417, 0.818], [3.591, 3.213, 4.315], [1.396, 14.025, 10.375], [1.492, 8.367, 7.27], [0.775, 10.687, 4.139], [12.631, 8.897, 8.34], [0.465, 10.456, 14.717], [6.967, 10.734, 9.782], [6.26, 0.972, 10.36], [14.534, 4.071, 2.902], [6.649, 12.759, 7.865], [9.699, 8.276, 5.259], [11.95, 10.186, 2.264], [10.684, 3.935, 4.877], [9.055, 5.937, 8.429], [3.566, 0.45, 7.162], [8.52, 3.427, 1.94], [5.659, 8.234, 7.592], [2.812, 13.579, 1.434], [6.069, 8.555, 2.454], [9.186, 6.608, 1.111], [2.313, 6.909, 1.704], [7.639, 3.643, 9.154], [4.963, 12.879, 12.821], [11.783, 2.572, 9.035], [2.554, 5.171, 12.506], [10.092, 4.057, 12.338], [12.059, 14.521, 6.005], [8.767, 12.397, 2.685], [3.03, 11.426, 7.829], [9.097, 14.813, 14.018], [0.682, 0.325, 4.008], [7.984, 10.335, 13.85], [13.208, 6.713, 14.727], [12.812, 10.448, 13.002], [12.154, 13.026, 10.014], [3.982, 9.391, 13.621], [13.725, 13.914, 13.883], [13.848, 3.038, 13.494], [9.722, 7.691, 11.876], [9.909, 11.76, 6.814], [7.123, 0.776, 5.329], [5.938, 7.143, 11.165], [13.657, 7.197, 4.625], [5.444, 12.004, 4.409], [5.834, 0.486, 1.593], [6.726, 3.813, 13.569]]}}, "structure_relaxed_by_dft": {"cubic_cell_side_angstrom": 15.081, "positions_angstrom": {"Sb": [[9.545, 13.881, 9.109], [4.647, 5.363, 0.043], [10.859, 11.51, 11.388], [0.086, 14.937, 7.878], [11.555, 1.664, 11.174], [6.321, 12.62, 0.923], [2.451, 3.186, 9.626], [12.237, 5.612, 6.649], [8.432, 12.838, 12.57], [14.226, 11.445, 8.602], [11.205, 6.075, 10.522], [11.77, 5.271, 2.48], [11.114, 13.545, 0.795], [6.079, 4.97, 2.595], [14.418, 2.025, 11.545], [5.68, 4.359, 11.237], [0.457, 11.174, 11.162], [3.598, 9.664, 5.969], [9.356, 0.475, 3.783], [1.764, 5.774, 6.1], [6.037, 7.779, 14.083], [14.808, 12.749, 2.115], [5.673, 4.009, 6.414], [1.97, 1.924, 7.082], [4.073, 11.045, 1.926], [4.872, 14.343, 10.129], [2.842, 1.531, 13.218], [12.039, 1.011, 2.057], [10.97, 8.78, 14.475], [4.687, 7.15, 3.779], [9.306, 9.155, 3.034], [5.7, 0.9, 13.708], [1.985, 13.809, 13.676], [1.589, 13.583, 5.736], [15.0, 4.578, 9.999], [2.404, 7.765, 9.941], [1.487, 7.904, 13.883], [12.409, 9.639, 5.574], [4.732, 14.637, 4.458], [14.364, 8.514, 1.952], [3.744, 5.3, 8.139], [6.747, 6.698, 5.752], [10.652, 3.159, 0.771], [10.074, 0.95, 7.211], [14.61, 1.285, 0.77], [13.193, 1.79, 4.762], [9.658, 9.851, 9.265], [14.708, 4.056, 7.122], [0.877, 4.746, 0.301], [3.225, 10.523, 10.429]], "Te": [[15.003, 8.331, 11.264], [2.781, 2.533, 0.765], [4.099, 3.462, 4.059], [1.601, 14.075, 10.067], [1.275, 8.311, 7.344], [0.458, 11.279, 4.479], [12.722, 9.085, 8.542], [0.248, 10.578, 0.228], [7.029, 10.868, 10.326], [7.033, 0.868, 11.182], [14.448, 3.914, 2.838], [6.738, 12.884, 8.436], [9.913, 8.3, 5.705], [11.982, 10.176, 2.392], [10.654, 4.039, 4.912], [8.998, 6.042, 8.62], [4.634, 0.985, 7.902], [8.241, 2.382, 2.0], [5.67, 8.618, 7.539], [2.308, 13.738, 1.442], [6.095, 8.948, 2.108], [9.13, 6.819, 1.533], [2.283, 7.01, 1.589], [7.811, 3.708, 9.365], [5.271, 13.033, 13.377], [12.023, 2.489, 8.566], [2.186, 5.373, 12.705], [10.426, 4.052, 12.225], [11.947, 14.45, 5.826], [9.183, 12.963, 2.771], [3.092, 11.732, 7.827], [9.65, 15.057, 14.015], [0.514, 0.476, 3.942], [8.637, 10.739, 14.492], [13.343, 6.798, 15.031], [12.779, 10.666, 13.23], [12.519, 13.328, 10.021], [3.815, 9.532, 13.663], [14.217, 14.303, 13.854], [13.651, 3.233, 13.973], [9.615, 7.779, 12.14], [9.785, 11.812, 7.205], [7.177, 0.368, 5.64], [5.834, 7.124, 11.229], [13.751, 7.203, 4.846], [5.42, 11.878, 4.361], [5.46, 0.149, 1.786], [6.836, 3.891, 13.801]]}}, "structure_as_vasp_had_left_it": {"cubic_cell_side_angstrom": 15.082, "positions_angstrom": {"Sb": [[9.45, 13.929, 9.099], [4.526, 5.351, 0.001], [10.883, 11.467, 11.35], [15.074, 14.886, 7.721], [11.611, 1.478, 11.212], [6.332, 12.467, 0.811], [2.482, 3.014, 9.577], [12.284, 5.762, 6.718], [8.501, 12.824, 12.416], [14.259, 11.464, 8.641], [11.281, 5.829, 10.548], [11.794, 5.333, 2.458], [11.347, 13.569, 0.665], [5.986, 5.079, 2.585], [14.486, 1.882, 11.774], [5.638, 4.36, 11.257], [0.463, 11.169, 11.224], [3.763, 9.715, 6.01], [9.283, 0.207, 3.634], [1.79, 5.777, 6.175], [5.968, 7.768, 14.081], [14.922, 12.89, 2.288], [5.711, 3.972, 6.433], [1.726, 2.007, 6.967], [4.023, 11.067, 1.936], [4.683, 14.174, 9.784], [2.835, 1.539, 13.25], [11.884, 1.077, 2.072], [10.968, 8.796, 14.465], [4.598, 7.247, 3.898], [9.314, 9.132, 3.119], [5.697, 0.842, 13.596], [2.022, 13.801, 13.721], [1.784, 13.595, 5.804], [0.057, 4.513, 10.224], [2.486, 7.763, 9.988], [1.383, 7.898, 13.888], [12.479, 9.676, 5.629], [4.827, 14.762, 4.181], [14.361, 8.579, 1.986], [3.771, 5.206, 8.196], [6.778, 6.657, 5.711], [10.402, 3.263, 0.852], [9.812, 1.28, 7.45], [14.533, 1.394, 0.911], [13.034, 1.943, 4.779], [9.648, 9.864, 9.205], [14.68, 4.193, 7.307], [0.84, 4.739, 0.328], [3.277, 10.528, 10.555]], "Te": [[15.021, 8.316, 11.237], [2.726, 2.512, 0.808], [4.162, 3.415, 4.039], [1.331, 14.262, 10.107], [1.419, 8.355, 7.363], [0.605, 11.285, 4.537], [12.765, 9.079, 8.564], [0.24, 10.604, 0.21], [7.022, 10.932, 10.234], [6.727, 0.84, 10.909], [14.466, 3.96, 2.902], [6.777, 12.85, 8.215], [10.025, 8.244, 5.75], [11.983, 10.195, 2.414], [10.712, 4.114, 5.019], [9.081, 5.92, 8.642], [4.388, 0.76, 7.511], [8.319, 2.932, 2.703], [5.818, 8.605, 7.575], [2.425, 13.799, 1.465], [6.046, 8.923, 2.116], [9.186, 6.876, 1.506], [2.32, 7.013, 1.554], [7.76, 3.625, 9.374], [5.231, 12.975, 13.303], [12.149, 2.397, 8.624], [2.205, 5.3, 12.718], [10.364, 3.835, 12.227], [11.412, 14.751, 5.73], [9.351, 12.709, 2.487], [3.091, 11.767, 7.915], [9.755, 15.026, 13.956], [0.334, 0.339, 4.0], [8.514, 10.543, 14.144], [13.351, 6.809, 0.013], [12.811, 10.741, 13.285], [12.497, 13.342, 10.013], [3.734, 9.523, 13.626], [14.243, 14.385, 13.902], [13.544, 3.277, 14.058], [9.761, 7.685, 12.097], [9.886, 11.856, 7.182], [7.185, 0.253, 5.647], [5.907, 7.132, 11.229], [13.851, 7.249, 4.869], [5.447, 11.956, 4.285], [6.066, 0.112, 1.665], [6.794, 3.844, 13.802]]}}, "run_times": ["melt and quench on a learned NEP in LAMMPS, and an anneal on PET-MAD-S 1.6, 6 runs (98 to 102 atoms): 943 to 1,373 s each on 4 vCPUs (AMD EPYC).", "r²SCAN+rVV10 relaxation in our DFT code, 4 runs (98 to 102 atoms): 97 to 251 s each on 8 vCPUs (AMD EPYC, Intel Xeon).", "r²SCAN optical spectrum and HSE06 levels in our DFT code, 4 runs (98 to 102 atoms): 117 to 410 s each on 16 vCPUs (AMD EPYC, Intel Xeon)."]}